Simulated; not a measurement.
{"formula": "Rb3KU2Te6", "space_group": "C2/m", "property": "orbital make-up of the electronic states", "method": {"name": "r²SCAN+rVV10, with Löwdin's projections of the states", "program": "our DFT code", "known_error": "In our tests on 61 crystals, our DFT code and VASP agreed within 0.05 eV on a centre and 1 point on a share nine times in ten, but another choice of orbitals often changes a share by 10 to 60% of itself, and typically moves a centre by 0.1 eV, or by 0.3 for an early metal's d and 0.7 for a metal's p."}, "notes": ["Our DFT code projects the states on free atoms' orbitals, made orthogonal by Löwdin's method, and our own script averages over energy, so counts and shares are approximate.", "A shell's centre is the mean energy of the middle 80% of its filled states, over all its element's atoms, and its marks are the means around their 10% and 90% points. Its count includes its share of the bonds, so a formally empty shell has one too.", "Energies are from the valence-band top, and states are counted down to −12 eV, or −17 for Rb 4p, K 3p, U 6d, Te 5s and Te 5p. A shell may have gaps between its marks, so its centre is a mean and needn't be a level. Weight in a distant band can pull a mark far out, and the centre too.", "In reality the 5f states of U are much changed by spin–orbit coupling and by correlation, which are left out, so their figures are only a rough guide.", "The shares of the highest filled and the lowest empty state are means over any states that are degenerate with them. Those within 0.3 eV can differ, since a flatter band nearby can outweigh that state.", "The rest of the states lies in shells that aren't named, such as most elements' outer s, or in no orbital, as between the atoms. Most metals' empty p shells aren't projected on, so their neighbours' counts and shares take in part of that weight.", "The d shell of U is wide enough to take in part of the neighbours' states, so its weight in the filled states can be too high.", "These states are calculated without spin–orbit coupling, which would split Rb 4p and Te 5p.", "The remaining notes are on the crystal's structure and ground state.", "A partly filled 5f shell has several states in r²SCAN, and a calculation can end in one that is up to 0.1 eV per atom above the lowest, with another gap and another ranking of the magnetic orders.", "The ground state's moments on uranium are the spins alone, without the orbital moments that spin–orbit coupling brings. The real moments on uranium, and their order, may be quite different, or they may vanish.", "Spin–orbit coupling, which is left out, splits the 5f bands of uranium, and may change the band gap markedly.", "With moments on an open 5f shell, the gap in r²SCAN+rVV10 was typically one to two thirds of HSE06's in our tests, both without spin–orbit coupling, which may narrow them.", "r²SCAN+rVV10 can choose the wrong magnetic order, or give one to a crystal that really has none."], "values": {"filled_shells": {"Rb 4p": {"electrons_per_atom": 6.0, "centre_eV": -11.35, "lower_mark_eV": -11.6, "upper_mark_eV": -10.8}, "K 3p": {"electrons_per_atom": 6.0, "centre_eV": -13.49, "lower_mark_eV": -13.5, "upper_mark_eV": -13.4}, "U 6d": {"electrons_per_atom": 2.4, "centre_eV": null, "lower_mark_eV": null, "upper_mark_eV": -1.3}, "U 5f": {"electrons_per_atom": 2.9, "centre_eV": -0.69, "lower_mark_eV": -1.6, "upper_mark_eV": -0.2}, "Te 5s": {"electrons_per_atom": 1.7, "centre_eV": -10.12, "lower_mark_eV": -11.0, "upper_mark_eV": -9.5}, "Te 5p": {"electrons_per_atom": 4.7, "centre_eV": -1.7, "lower_mark_eV": -2.9, "upper_mark_eV": -0.8}}, "shares_within_0.3_eV_of_the_valence_band_top_percent": {"U 5f": 76, "Te 5p": 20, "U 6d": 3, "the rest": 1}, "shares_within_0.3_eV_of_the_conduction_band_bottom_percent": {"U 5f": 77, "Te 5p": 16, "U 6d": 3, "Te 5s": 1, "the rest": 3}, "shares_of_the_highest_filled_state_percent": {"U 5f": 67, "Te 5p": 30, "U 6d": 2, "the rest": 1}, "shares_of_the_lowest_empty_state_percent": {"U 5f": 80, "Te 5p": 14, "U 6d": 2, "the rest": 3}}, "structure": {"cell": {"a": 21.328, "b": 4.642, "c": 10.07, "beta": 106.79}, "sites": [["Rb", "2a", 0, 0, 0], ["Rb", "4i", 0.3454, 0, 0.6653], ["K", "2c", 0, 0, 0.5], ["U", "4i", 0.3319, 0, 0.1683], ["Te", "4i", 0.1727, 0, 0.6318], ["Te", "4i", 0.1791, 0, 0.0551], ["Te", "4i", 0.4746, 0, 0.2406]], "relaxed_in": "r²SCAN+rVV10", "starting_structure": "a calculated one from the Alexandria database"}, "ground_state": {"method": "r²SCAN+rVV10", "program": "our DFT code", "energy_above_hull_meV_per_atom": 17, "magnetic_order": "antiferromagnetic"}, "notes_on_the_results": {"notes": ["Part of U 6d lies far down, among the s bands, which pull its lower mark down to −10.2 eV, and can pull its centre too, which comes out at −3.02 eV, so neither is given as a value.", "The highest energy at which Rb 4p holds most of the states is −10.87 eV, with no empty range between that and the next filled states. The highest energy at which K 3p holds most of the states is −13.42 eV, and the next band begins 1.75 eV above that."]}, "run_times": {"this_property": ["Our DFT code, r²SCAN+rVV10 single point with density of states (12 atoms, 147 k-points, 864-point k-mesh for the density of states, spin-polarised): 12 min on 16 vCPUs (Intel Xeon).", "Our DFT code, r²SCAN+rVV10 single point with density of states (12 atoms, 405 k-points, 864-point k-mesh for the density of states, spin-polarised): 31 min on 32 vCPUs (Intel Xeon).", "Our DFT code, r²SCAN+rVV10 single point with density of states, with its SCF unconverged (12 atoms, 405 k-points, 864-point k-mesh for the density of states, spin-polarised): 33 min on 16 vCPUs (Intel Xeon).", "Together these used 28 vCPU-hours."]}}